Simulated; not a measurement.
{"formula": "Mo6AlGe", "space_group": "Pm-3", "property": "Bader charges", "method": {"name": "r²SCAN, with Bader's analysis of the density", "program": "our DFT code", "known_error": "In our tests on over 100 crystals, our DFT code's and VASP's mean charges of an element differed by 0.01 e in the median, and by about 0.3 e at most, in perchlorates, where our DFT code's match a calculation with all the electrons."}, "notes": ["A Bader charge is not an oxidation state: in a salt it's usually smaller, and in an alloy it also counts how the atoms share the space.", "Our own script averages the atoms' charges, and gives any maximum of the density on a bond between two like atoms of a non-metal or metalloid to those atoms.", "Electrons between the atoms, as in an electride, count as an atom's unless the density has a maximum there."], "structure": {"cell": {"a": 4.941}, "sites": [["Mo", "6f", 0.2501, 0, 0.5], ["Al", "1a", 0, 0, 0], ["Ge", "1b", 0.5, 0.5, 0.5]], "relaxed_in": "r²SCAN", "starting_structure": "a calculated one, made by putting other elements into a structure from the Materials Project or the Crystallography Open Database and relaxing it with the learned potential PET-OMat"}, "values": {"mean_charges_e": {"Mo": -0.09, "Al": 1.21, "Ge": -0.66}, "mean_basin_volumes_Å3": {"Mo": 16.2, "Al": 8.2, "Ge": 15.5}}, "ground_state": {"method": "r²SCAN", "program": "our DFT code", "energy_above_hull_meV_per_atom": 0, "magnetic_order": "none"}, "run_times": {"this_property": ["Our DFT code, r²SCAN single point with Bader charges (8 atoms, 686 k-points): 15 s on 4 vCPUs (AMD EPYC)."]}}